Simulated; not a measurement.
{"formula": "CsAc(HF2)2F2", "space_group": "C2/c", "property": "spin–orbit splittings at the band edges", "method": {"name": "r²SCAN with spin–orbit coupling", "program": "dft", "known_error": "In our tests on 11 semiconductors with no atom heavier than tellurium, r²SCAN's split-off energies were typically 5% under the measured ones (in Carrier and Wei, arXiv:cond-mat/0403409), while its gaps are usually too narrow, and its spin splittings have had only one test against measurement (Sakano et al., arXiv:1205.3005)."}, "notes": ["The bands, and so the gap, were made self-consistent with spin–orbit coupling, with no atom moved.", "The crystal has an inversion, which with time reversal keeps every level twofold, so no band's spins are split.", "Coordinates of k are in the reciprocal axes of the conventional cell.", "The remaining notes are on the crystal's structure and ground state.", "The gap of a halide in r²SCAN is typically 25 to 35% too narrow, by our tests."], "values": {"r²SCAN_gap_without_the_coupling_eV": 7.46, "r²SCAN_gap_with_the_coupling_eV": 7.42, "valence_top_at": "near k = (0.63, 0, −0.12)", "conduction_bottom_at": "Γ", "valence_spin_splitting_meV": 0, "valence_spin_splitting_coefficient_α_eV_Å": 0, "conduction_spin_splitting_meV": 0, "conduction_spin_splitting_coefficient_α_eV_Å": 0}, "structure": {"cell": {"a": 9.142, "b": 9.847, "c": 7.963, "beta": 124.08}, "sites": [["Cs", "4e", 0, 0.1488, 0.25], ["Ac", "4e", 0, 0.589, 0.25], ["H", "8f", 0.2073, 0.1038, 0.7437], ["F", "8f", 0.0708, 0.3909, 0.4839], ["F", "8f", 0.2036, 0.1814, 0.8413], ["F", "8f", 0.2102, 0.019, 0.6431]], "relaxed_in": "r²SCAN", "starting_structure": "a calculated one from the Alexandria database"}, "ground_state": {"method": "r²SCAN", "program": "dft", "energy_above_hull_meV_per_atom": 54, "magnetic_order": "none"}, "notes_on_the_results": {"notes": ["Without the coupling, neither edge is a threefold level that lies clear of the other bands, so no split-off energy is given."]}, "run_times": {"this_property": ["r²SCAN+SOC single point with band energies (20 atoms, 32 k-points, with a search for the band edges over many further k-points): 7.8 min on 16 vCPUs (Intel Xeon)."]}}